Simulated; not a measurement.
{"formula": "K2Ca2(CO3)3", "space_group": "R3", "property": "effective masses", "method": {"name": "r²SCAN without spin–orbit coupling or phonons, as the bare bands' conductivity masses, averaged over each edge's carriers at 300 K", "program": "The DFT code and BoltzTraP2 26.3.1", "known_error": "We have no test on bands as narrow as its holes', whose masses depend strongly on the functional, and whose real carriers often hop as small polarons, while in our tests the electrons' masses of 12 semiconductors were 8% off HSE06's."}, "notes": ["A carrier's mass is the harmonic mean over directions.", "The distance to the next band is the least at one k-point, among the states within 0.1 eV of the edge.", "A density-of-states mass gives the effective density of states at 300 K, and can lie under the conductivity mass where a band isn't parabolic.", "The remaining notes are on the crystal's structure and ground state.", "The gap in r²SCAN is typically 20 to 30% too narrow, by our tests."], "values": {"electron_mass_mₑ": 0.74, "electron_masses_by_direction_mₑ": {"in the ab plane": 0.71, "along c": 0.78}, "electron_density_of_states_mass_mₑ": 0.71, "effective_density_of_conduction_states_at_300_K_per_cm3": 1.5e+19, "conduction_bottom_at": "Γ", "distance_to_the_next_conduction_band_eV": 0.37, "hole_mass_mₑ": 20, "hole_masses_by_direction_mₑ": {"in the ab plane": 23, "along c": 16}, "hole_density_of_states_mass_mₑ": 9.4, "effective_density_of_valence_states_at_300_K_per_cm3": 7.3e+20, "valence_top_at": "Γ", "distance_to_the_next_valence_band_eV": 0.01}, "structure": {"cell": {"a": 13.024, "c": 8.598}, "sites": [["K", "3a", 0, 0, 0], ["K", "9b", 0.0175, 0.4361, 0.7522], ["Ca", "3a", 0, 0, 0.4236], ["Ca", "9b", 0.0603, 0.6033, 0.3038], ["C", "9b", 0.141, 0.668, 0.9262], ["C", "9b", 0.1945, 0.474, 0.4108], ["O", "9b", 0.0042, 0.7286, 0.1714], ["O", "9b", 0.0364, 0.2404, 0.7752], ["O", "9b", 0.0735, 0.8538, 0.3718], ["O", "9b", 0.1615, 0.0673, 0.6064], ["O", "9b", 0.1623, 0.0836, 0.2345], ["O", "9b", 0.2013, 0.7453, 0.515]], "relaxed_in": "r²SCAN", "starting_structure": "a measured one from the Crystallography Open Database"}, "ground_state": {"method": "r²SCAN", "program": "dft", "energy_above_hull_meV_per_atom": 7, "magnetic_order": "none"}, "run_times": {"this_property": ["r²SCAN single point with band energies, 5 runs (32 atoms, 3×3×3 k-mesh): from 14 s (bands at 23 k-points) to 78 s (bands at 320 k-points) on 16 vCPUs (AMD EPYC), summing to 3.6 min.", "BoltzTraP2, band interpolation and Boltzmann transport (32 atoms, 8 bands, 170 irreducible k-points): 4 s on 4 vCPUs (AMD EPYC).", "Together these used 59 vCPU-minutes."]}}